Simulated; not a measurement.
{"formula": "C16H18N2O", "space_group": "P-1", "property": "electric field gradients and quadrupole couplings", "method": {"name": "r²SCAN+rVV10", "program": "dft", "known_error": "In our tests on 74 crystals, 83 quadrupole couplings of various elements lay typically 10% from the measured ones, and within 25% four times in five, though small ones can be far off."}, "notes": ["The gradients are for atoms at rest. Vzz is the tensor's principal value of largest size. A coupling is the size of eQVzz/h, for the isotope's tabulated quadrupole moment Q (Stone, IAEA, INDC(NDS)-0833, 2021). A site's number counts its element's sites in the structure's order.", "Our tests had no ²H, and no ¹⁴N in a molecule. Where water or a CH₃, NH₃ or NH₄ group turns, a measured coupling is an average, and can be far smaller.", "The remaining notes are on the crystal's structure and ground state.", "In a crystal of molecules, the gap in r²SCAN+rVV10 was typically 35 to 45% narrower than by G₀W₀ in our tests."], "caution": "Some of these results are doubtful; see the notes after them.", "values": {"sites": {"C1": {"Vzz_1e21_V_per_m2": 2.54, "asymmetry": 0.22}, "C2": {"Vzz_1e21_V_per_m2": 2.96, "asymmetry": 0.12}, "C3": {"Vzz_1e21_V_per_m2": 2.97, "asymmetry": 0.02}, "C4": {"Vzz_1e21_V_per_m2": 2.98, "asymmetry": 0.17}, "C5": {"Vzz_1e21_V_per_m2": -2.94, "asymmetry": 0.08}, "C6": {"Vzz_1e21_V_per_m2": 2.36, "asymmetry": 0.27}, "C7": {"Vzz_1e21_V_per_m2": 2.59, "asymmetry": 0.11}, "C8": {"Vzz_1e21_V_per_m2": 3.11, "asymmetry": 0.05}, "C9": {"Vzz_1e21_V_per_m2": 2.64, "asymmetry": 0.25}, "C10": {"Vzz_1e21_V_per_m2": -2.65, "asymmetry": 0.88}, "C11": {"Vzz_1e21_V_per_m2": 3.03, "asymmetry": 0.12}, "C12": {"Vzz_1e21_V_per_m2": -1.99, "asymmetry": 0.37}, "C13": {"Vzz_1e21_V_per_m2": 2.24, "asymmetry": 0.3}, "C14": {"Vzz_1e21_V_per_m2": 0.61, "asymmetry": 0.66}, "C15": {"Vzz_1e21_V_per_m2": 0.59, "asymmetry": 0.2}, "C16": {"Vzz_1e21_V_per_m2": 5.12, "asymmetry": 0.19}, "H1": {"Vzz_1e21_V_per_m2": 2.87, "asymmetry": 0.06, "isotope": "2H", "quadrupole_coupling_size_MHz": 0.198, "highest_NQR_line_MHz": 0.152}, "H2": {"Vzz_1e21_V_per_m2": 2.85, "asymmetry": 0.07, "isotope": "2H", "quadrupole_coupling_size_MHz": 0.197, "highest_NQR_line_MHz": 0.151}, "H3": {"Vzz_1e21_V_per_m2": 2.87, "asymmetry": 0.07, "isotope": "2H", "quadrupole_coupling_size_MHz": 0.199, "highest_NQR_line_MHz": 0.153}, "H4": {"Vzz_1e21_V_per_m2": 2.9, "asymmetry": 0.07, "isotope": "2H", "quadrupole_coupling_size_MHz": 0.201, "highest_NQR_line_MHz": 0.154}, "H5": {"Vzz_1e21_V_per_m2": 2.89, "asymmetry": 0.07, "isotope": "2H", "quadrupole_coupling_size_MHz": 0.2, "highest_NQR_line_MHz": 0.153}, "H6": {"Vzz_1e21_V_per_m2": 3.59, "asymmetry": 0.2, "isotope": "2H", "quadrupole_coupling_size_MHz": 0.248, "highest_NQR_line_MHz": 0.198}, "H7": {"Vzz_1e21_V_per_m2": 2.88, "asymmetry": 0.05, "isotope": "2H", "quadrupole_coupling_size_MHz": 0.199, "highest_NQR_line_MHz": 0.152}, "H8": {"Vzz_1e21_V_per_m2": 2.81, "asymmetry": 0.02, "isotope": "2H", "quadrupole_coupling_size_MHz": 0.194, "highest_NQR_line_MHz": 0.147}, "H9": {"Vzz_1e21_V_per_m2": 2.79, "asymmetry": 0.02, "isotope": "2H", "quadrupole_coupling_size_MHz": 0.193, "highest_NQR_line_MHz": 0.146}, "H10": {"Vzz_1e21_V_per_m2": 2.84, "asymmetry": 0.06, "isotope": "2H", "quadrupole_coupling_size_MHz": 0.196, "highest_NQR_line_MHz": 0.15}, "H11": {"Vzz_1e21_V_per_m2": 2.9, "asymmetry": 0.05, "isotope": "2H", "quadrupole_coupling_size_MHz": 0.201, "highest_NQR_line_MHz": 0.153}, "H12": {"Vzz_1e21_V_per_m2": 2.8, "asymmetry": 0.03, "isotope": "2H", "quadrupole_coupling_size_MHz": 0.193, "highest_NQR_line_MHz": 0.146}, "H13": {"Vzz_1e21_V_per_m2": 2.8, "asymmetry": 0.03, "isotope": "2H", "quadrupole_coupling_size_MHz": 0.194, "highest_NQR_line_MHz": 0.146}, "H14": {"Vzz_1e21_V_per_m2": 2.92, "asymmetry": 0.07, "isotope": "2H", "quadrupole_coupling_size_MHz": 0.202, "highest_NQR_line_MHz": 0.155}, "H15": {"Vzz_1e21_V_per_m2": 2.79, "asymmetry": 0.02, "isotope": "2H", "quadrupole_coupling_size_MHz": 0.193, "highest_NQR_line_MHz": 0.146}, "H16": {"Vzz_1e21_V_per_m2": 2.88, "asymmetry": 0.06, "isotope": "2H", "quadrupole_coupling_size_MHz": 0.199, "highest_NQR_line_MHz": 0.152}, "H17": {"Vzz_1e21_V_per_m2": 2.76, "asymmetry": 0.03, "isotope": "2H", "quadrupole_coupling_size_MHz": 0.191, "highest_NQR_line_MHz": 0.145}, "H18": {"Vzz_1e21_V_per_m2": 2.61, "asymmetry": 0.07, "isotope": "2H", "quadrupole_coupling_size_MHz": 0.18, "highest_NQR_line_MHz": 0.138}, "O": {"Vzz_1e21_V_per_m2": 16.5, "asymmetry": 0.54, "isotope": "17O", "quadrupole_coupling_size_MHz": 10.2, "highest_NQR_line_MHz": 2.92}, "N1": {"Vzz_1e21_V_per_m2": -10.1, "asymmetry": 0.21, "Vzz_axis": "at 85° to the line to its nearest atom, an H", "isotope": "14N", "quadrupole_coupling_size_MHz": 4.99, "highest_NQR_line_MHz": 4.0}, "N2": {"Vzz_1e21_V_per_m2": 6.27, "asymmetry": 0.65, "Vzz_axis": "at 32° to its shortest bond (to C)", "isotope": "14N", "quadrupole_coupling_size_MHz": 3.1, "highest_NQR_line_MHz": 2.83}}}, "structure": {"cell": {"a": 8.7, "b": 9.311, "c": 9.473, "alpha": 112.84, "beta": 101, "gamma": 102.47}, "sites": [["C", "2i", -0.0072, 0.3805, 0.3177], ["C", "2i", 0.0483, 0.5325, 0.7663], ["C", "2i", 0.0747, 0.5851, 0.226], ["C", "2i", 0.1101, 0.0522, 0.8074], ["C", "2i", 0.1581, 0.4085, 0.392], ["C", "2i", 0.1587, 0.0303, 0.6709], ["C", "2i", 0.1718, 0.2044, 0.9428], ["C", "2i", 0.2398, 0.6135, 0.3014], ["C", "2i", 0.2817, 0.5247, 0.3826], ["C", "2i", 0.2681, 0.1615, 0.6658], ["C", "2i", 0.2824, 0.3347, 0.9395], ["C", "2i", 0.2903, 0.2202, 0.4531], ["C", "2i", 0.33, 0.3143, 0.803], ["C", "2i", 0.323, 0.9307, 0.1664], ["C", "2i", 0.4514, 0.8265, 0.8021], ["C", "2i", 0.4422, 0.1017, 0.2782], ["H", "2i", 0.023, 0.9499, 0.8082], ["H", "2i", 0.0413, 0.6532, 0.1613], ["H", "2i", 0.1028, 0.709, 0.6735], ["H", "2i", 0.1124, 0.9123, 0.5647], ["H", "2i", 0.135, 0.222, 0.05], ["H", "2i", 0.1295, 0.3163, 0.5563], ["H", "2i", 0.1771, 0.5569, 0.826], ["H", "2i", 0.2419, 0.8904, 0.2277], ["H", "2i", 0.2478, 0.9296, 0.0592], ["H", "2i", 0.3375, 0.7066, 0.2991], ["H", "2i", 0.3296, 0.4541, 0.0436], ["H", "2i", 0.372, 0.7012, 0.7181], ["H", "2i", 0.3738, 0.9018, 0.8428], ["H", "2i", 0.4099, 0.5473, 0.4418], ["H", "2i", 0.3918, 0.8446, 0.1289], ["H", "2i", 0.4144, 0.4168, 0.8001], ["H", "2i", 0.4715, 0.1763, 0.0941], ["H", "2i", 0.483, 0.8973, 0.6145], ["O", "2i", 0.3467, 0.2127, 0.3298], ["N", "2i", 0.1976, 0.3244, 0.4828], ["N", "2i", 0.3188, 0.1363, 0.5293]], "relaxed_in": "r²SCAN+rVV10", "starting_structure": "a measured one from the Crystallography Open Database"}, "ground_state": {"method": "r²SCAN+rVV10", "program": "dft", "energy_above_hull_meV_per_atom": 158, "magnetic_order": "none"}, "notes_on_the_results": {"notes": ["By Löwdin's projections, N1's p orbital along the axis of Vzz holds 1.69 electrons, and the two across it 1.22 each on average; N2's p orbital along the axis of Vzz holds 1.11 electrons, and the two across it 1.47 each on average. These counts move charge from anions to cations, so they compare only between sites with like neighbours, and to about 0.03 electron. In our tests such counts followed large changes of a gradient, but not always those of about 10%.", "Where the asymmetry is near 1, Vzz's sign and axis say little.", "The remaining notes are on the crystal's structure and ground state.", "Its volume ends 9% smaller than in the measured structure from which it began. The calculation leaves out thermal and zero-point expansion."]}, "run_times": {"this_property": ["r²SCAN+rVV10 single point with electric field gradients (74 atoms, 64 k-points): 22 s on 16 vCPUs (AMD EPYC).", "r²SCAN+rVV10 single point (74 atoms, 64 k-points): 36 s on 16 vCPUs (AMD EPYC).", "Together these used 15 vCPU-minutes."]}}